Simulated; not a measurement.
{"formula": "Si(SO4)2", "space_group": "C2/m", "property": "electric field gradients and quadrupole couplings", "method": {"name": "r²SCAN+rVV10", "program": "dft", "known_error": "In our tests on 74 crystals, 83 quadrupole couplings of various elements lay typically 10% from the measured ones, and within 25% four times in five, though small ones can be far off."}, "notes": ["The gradients are for atoms at rest. Vzz is the tensor's principal value of largest size. A coupling is the size of eQVzz/h, for the isotope's tabulated quadrupole moment Q (Stone, IAEA, INDC(NDS)-0833, 2021). A site's number counts its element's sites in the structure's order.", "The remaining notes are on the crystal's structure and ground state.", "The gap in r²SCAN+rVV10 is typically 20 to 30% too narrow, by our tests."], "caution": "The crystal's structure or ground state is in some doubt; see the notes after the results.", "structure": {"cell": {"a": 8.756, "b": 6.89, "c": 4.324, "beta": 96.12}, "sites": [["Si", "2a", 0, 0, 0], ["S", "4i", 0.1969, 0, 0.65], ["O", "4i", 0.1589, 0, 0.3065], ["O", "4i", 0.357, 0, 0.7303], ["O", "8j", 0.1071, 0.1643, 0.7921]], "relaxed_in": "r²SCAN+rVV10", "starting_structure": "a calculated one from the Alexandria database"}, "values": {"sites": {"Si": {"Vzz_1e21_V_per_m2": 3.26, "asymmetry": 0.62}, "S": {"Vzz_1e21_V_per_m2": -5.98, "asymmetry": 0.01, "isotope": "33S", "quadrupole_coupling_size_MHz": 10.0, "highest_NQR_line_MHz": 5.02}, "O1": {"Vzz_1e21_V_per_m2": 16.0, "asymmetry": 0.02, "Vzz_axis": "towards a neighbouring S", "isotope": "17O", "quadrupole_coupling_size_MHz": 9.92, "highest_NQR_line_MHz": 2.97}, "O2": {"Vzz_1e21_V_per_m2": 11.6, "asymmetry": 0.33, "Vzz_axis": "towards a neighbouring S", "isotope": "17O", "quadrupole_coupling_size_MHz": 7.18, "highest_NQR_line_MHz": 2.11}, "O3": {"Vzz_1e21_V_per_m2": 14.2, "asymmetry": 0.58, "Vzz_axis": "at 19° to its shortest bond (to S)", "isotope": "17O", "quadrupole_coupling_size_MHz": 8.81, "highest_NQR_line_MHz": 2.5}}}, "ground_state": {"method": "r²SCAN+rVV10", "program": "dft", "energy_above_hull_meV_per_atom": 96, "magnetic_order": "none"}, "notes_on_the_results": {"notes": ["By Löwdin's projections, O1's p orbital along the axis of Vzz holds 1.42 electrons, and the two across it 1.80 each on average; O2's p orbital along the axis of Vzz holds 1.44 electrons, and the two across it 1.70 each on average; O3's p orbital along the axis of Vzz holds 1.40 electrons, and the two across it 1.77 each on average. These counts move charge from anions to cations, so they compare only between sites with like neighbours, and to about 0.03 electron. In our tests such counts followed large changes of a gradient, but not always those of about 10%.", "The remaining notes are on the crystal's structure and ground state.", "The crystal's relaxation moved far from the starting structure.", "The crystal lies 96 meV per atom above another structure of this formula, one from our own calculations in space group R-3, whose strongest bonds, judged by their lengths, form layers."]}, "run_times": {"this_property": ["r²SCAN+rVV10 single point with electric field gradients (11 atoms, 324 k-points): 7 s on 16 vCPUs (AMD EPYC).", "r²SCAN+rVV10 single point (11 atoms, 324 k-points): 7 s on 16 vCPUs (AMD EPYC).", "Together these used 3.7 vCPU-minutes."]}}